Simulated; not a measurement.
{"formula": "Mg2SiO4", "space_group": "Pnma", "property": "barrier to an ion's migration", "of": {"ion": "Mg", "charge": 2, "mechanism": "vacancy", "path": "the easiest"}, "method": {"name": "HSE06 in a supercell, on paths from nudged elastic bands in the learned potential PET-MAD", "program": "Our DFT code, with UPET 0.3.1 and ASE 3.30 for the paths", "known_error": "In our tests on 21 barriers of charged defects in insulators, nearly all of them vacancies, HSE06 missed the measured one by 0.16 eV on average and was too low in 17, where r²SCAN missed by 0.13 eV."}, "notes": ["The barrier is the least energy, above the lowest form of one isolated vacancy, at which the hops that were found join into an endless path. The energy to make the vacancy, its binding to other defects, and zero-point motion are left out.", "The supercell has 56 atoms and repeats every 7.6 Å, with the crystal's lattice held. The vacancy is made by removing Mg²⁺, against a uniform background charge, so no polaron goes with it. The lattice is r²SCAN's, and HSE06's own could give another barrier. The potential has no notion of charge, so its own energies may be those of another charge.", "The potential's own values and the size corrections come from structures that the learned potential PET-MAD relaxed and DFT didn't. The potential was trained on r²SCAN, and has no notion of charge.", "Each energy has its own size correction, for the strain between the defect and its periodic copies, which the potential finds in a cell of 224 atoms. By a sum over point charges, the charge's interaction with its copies makes the barrier too high by about 1.1 eV divided by the static permittivity, which wasn't calculated.", "HSE06 samples the supercell's whole zone with one special k-point.", "An element's sites are numbered in the order in which the structure lists them.", "Fixed settings of the search for hops, unless a run says otherwise: BFGS relaxes the defect's forms to 0.015 eV/Å or for 150 steps, whichever comes first. A band starts with 5 to 9 images between its ends, and has springs of 1 eV/Å² and the improved tangent. FIRE moves it to 0.3 eV/Å or for 25 steps, and then, with its top image climbing and looser limits for the others, to 0.04 eV/Å or for 80 steps. A band that passes a resting place is split there. A top image that hasn't settled is then moved on its own, by BFGS. A hop is given up if its ends relax to other places, if over 0.12 eV/Å is left on its top image, or if an atom jumps over 2.2 Å between images. In a larger cell BFGS relaxes each form and saddle to 0.01 eV/Å or for 110 steps, with a saddle kept from moving along its band. Any band still running 120 minutes into the search is stopped, and so is any relaxation at 180 minutes.", "Fixed settings of DFT's correction of a hop: it takes up to 10 quasi-Newton steps, which start from the potential's force constants and move no atom over 0.2 Å. They end once the next is predicted to change the energy by under 0.02 eV, or 0.06 after the last that is allowed, and that change is added. A saddle whose first forces reach 0.15 eV/Å (rms) is also tested by a step off it, if any step is left. HSE06 takes its own such steps after the semilocal functional's, from that one's geometry and force constants wherever it has settled the cell.", "The remaining notes are on the crystal's structure and ground state.", "The gap in r²SCAN is typically 20 to 30% too narrow, by our tests."], "caution": "Some of these results are doubtful; see the notes after them.", "values": {"barrier_eV": 0.78, "path_crosses_the_crystal": "along b", "hops_calculated_in_DFT": [{"between": "Mg1 and Mg1", "length_Å": 2.99, "direction": "along b", "saddle_above_the_lowest_form_eV": 0.78}], "neighbours_of_the_moving_ion": {"at_the_limiting_saddle": "3 O at 1.88 to 1.95 Å, 1 more O at 2.56 Å and 3 Si at 2.79 to 3.02 Å", "nearest_other_atom_there": "O at 2.86 Å", "nearest_O_there_had_they_not_moved": "1.67 to 1.97 Å", "nearest_O_when_it_is_on_its_lattice_site": "6 at 2.07 to 2.13 Å"}, "size_correction_in_the_barrier_eV": -0.12, "by_the_learned_potential_alone": {"barrier_eV": 0.74, "energies_along_the_limiting_hop_without_size_correction_eV": [0.0, 0.17, 0.64, 0.86, 0.65, 0.86, 0.63, 0.17, 0.0], "limiting_hop_bows_by_Å": 0.7}}, "structure": {"cell": {"a": 10.184, "b": 5.974, "c": 4.752}, "sites": [["Mg", "4a", 0, 0, 0], ["Mg", "4c", 0.2232, 0.25, 0.4913], ["Si", "4c", 0.4062, 0.25, 0.9259], ["O", "4c", 0.0535, 0.25, 0.7221], ["O", "4c", 0.4085, 0.25, 0.2659], ["O", "8d", 0.163, 0.5326, 0.2764]], "relaxed_in": "r²SCAN", "starting_structure": "a measured one from the Crystallography Open Database"}, "ground_state": {"method": "r²SCAN", "program": "our DFT code", "energy_above_hull_meV_per_atom": 0, "magnetic_order": "none"}, "notes_on_the_results": {"notes": ["As the potential relaxes it, without DFT, the vacancy is lowest at Mg1. It is 1.11 eV higher at Mg2.", "In the potential, and before any correction for the cell's size, the limiting hop has a resting place on the way, 0.21 eV below the saddle.", "For comparison, r²SCAN by our DFT code puts the limiting saddle 0.81 eV above the same form of the vacancy, with the same correction for the cell's size, where HSE06 has 0.78.", "On the vacancy and the saddle as r²SCAN had relaxed them, HSE06 found forces of 0.09 and 0.12 eV/Å (rms), so small that the gain from relaxing was only estimated.", "HSE06's barrier was sought only for the easiest path. In the semilocal functional, the easiest path takes 0.81 eV, and joining hops into one network in all three directions takes 1.67 eV, by a calculation that rests partly on structures which only the potential relaxed.", "In the supercell the potential has 0.86 eV for the saddle that limits its own easiest path, and on the same structures, with no atom moved, a second potential, PET-OMat, has 0.80 eV.", "The search follows a limited number of forms and hops, and can miss a lower path. Of 7 candidate hops, 4 were followed to a saddle.", "The remaining notes are on the crystal's structure and ground state.", "Only estimates put some other structures of this formula higher, so one may still be lower. They rest partly on a stored DFT result in ABINIT's r²SCAN, shifted by a fit to the scale of our DFT code's r²SCAN, and partly on structures that a learned potential relaxed, and DFT didn't."]}, "run_times": {"this_property": ["Our DFT code, HSE06 single point, 3 runs: from 13 s to 21 s (both of those: 55 atoms, 1 k-point, charged cell) on 16 vCPUs (AMD EPYC), summing to 49 s.", "Our DFT code, r²SCAN single point, 9 runs: from 5 s (28 atoms, 18 k-points) to 13 s (55 atoms, 1 k-point, charged cell) on 4 vCPUs (AMD EPYC), summing to 94 s.", "The learned potential PET-MAD, relaxations and nudged elastic bands for a vacancy's hops (55 atoms, at least 4 paths, minima and saddles relaxed again with 223 atoms): 4.3 min on 16 vCPUs (Intel Xeon).", "The learned potential PET-MAD, finite-difference Hessian to precondition DFT's steps, 2 runs (55 atoms): 46 to 50 s each on 4 vCPUs (AMD EPYC).", "Together these used 95 vCPU-minutes."]}}